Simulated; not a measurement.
{"formula": "VWF6", "space_group": "R-3", "property": "magnetocrystalline anisotropy and orbital moments", "method": {"name": "r²SCAN with spin–orbit coupling, by second variation with a local stand-in for r²SCAN's exchange–correlation kernel in the spins' response", "program": "dft", "known_error": "Our tests hardly cover such a crystal, and so don't give its error."}, "notes": ["Orbital moments are means over a site's atoms, within atomic spheres, in second variation, and positive where parallel to the atom's spin.", "With 4d and 5d ions we have set three insulators against measurements, whose sizes are uncertain by a factor of two or three. For SrRu₂O₆ and NaOsO₃ r²SCAN gave the measured easy axis, but a smaller size, by up to about five times, or fifteen with canting left out. For (NH₄)₂ReF₆, with rubidium standing in for its ammonium, it gave about twice the size that a powder's susceptibility suggests, and the other sign.", "The finest k-mesh has 1,568 points, with 70 empty bands and a smearing of 0.05 eV.", "The anisotropy is for 0 K, and includes the dipolar energy. We haven't tested the orbital moments against measurements.", "The remaining notes are on the crystal's structure and ground state.", "The gap in r²SCAN+U may be too narrow, but a U on Mo or W can also open a gap in a crystal that is really a metal.", "The magnetic orders were compared without spin–orbit coupling, which is strong on W, and can change which is lowest.", "r²SCAN+U can choose the wrong magnetic order, or give one to a crystal that really has none."], "caution": "Some of these results are doubtful; see the notes after them.", "values": {"anisotropy_constant_MJ_per_m3": -38.1, "anisotropy_energy_meV_per_magnetic_atom": -13, "easy_plane_at_right_angles_to": "c", "direction_is_clear_of_the_known_error": null, "field_that_turns_it_out_of_the_plane_T": 180, "spin_magnetisation_T": 0.54, "orbital_moments_μB": {"spins along c": {"V": -0.035, "W": -0.255, "F": 0.005}, "spins along a": {"V": -0.084, "W": -0.386, "F": -0.002}}}, "structure": {"cell": {"a": 5.119, "c": 14.388}, "sites": [["V", "3a", 0, 0, 0], ["W", "3b", 0, 0, 0.5], ["F", "18f", 0.0104, 0.3726, 0.2502]], "relaxed_in": "r²SCAN+U (U = 1 eV on V and 3 eV on W)", "starting_structure": "a calculated one from the Alexandria database"}, "ground_state": {"method": "r²SCAN+U", "program": "dft", "energy_above_hull_meV_per_atom": 13, "magnetic_order": "ferromagnetic"}, "notes_on_the_results": {"notes": ["These values may be far off, even in sign, since it is an insulator whose W has 2 of one spin's d orbitals, and none of the other's, over 80% full.", "Spin–orbit coupling is added to the collinear state by second variation. In r²SCAN the spin moments within atomic spheres are V 2.14, W 1.07, F 0.04 μB. This calculation leaves out the U, so its moments and gap differ from the ground state's. The magnetic atoms are taken to be those of V and W. Without spin–orbit coupling, and on a rough k-mesh, the gap is about 0.1 eV.", "The spins come out lying in the plane at right angles to c. Along c they cost 12.94 meV per magnetic atom more, so K = −38.09 MJ/m³, to within about 0.27 from the k-points and their smearing.", "In meV per magnetic atom, the energy along a less that along c is made of −12.94 from spin–orbit coupling in second variation and +0.00 from the dipolar fields of every atom's moment, an anion's too (without a sample's shape). Half the change in each element's spin–orbit energy is V −0.19, W −10.38, F −0.14. That splits what two elements cause together equally between them, and would add up to the first part if second order were exact.", "As a magnet it has no easy axis, and so no magnetic hardness.", "The DFT code's own check of how the spins respond is poor here, so second variation may be far off a self-consistent result."]}, "run_times": {"this_property": ["r²SCAN single point with force-theorem magnetic anisotropy (8 atoms, 196 k-points, spin-polarised): 33 s on 4 vCPUs (AMD EPYC).", "r²SCAN single point with force-theorem magnetic anisotropy (8 atoms, 196 k-points, 1,568-point k-mesh for the non-self-consistent bands, spin-polarised): 35 s on 16 vCPUs (AMD EPYC).", "pymatgen, Ewald sums of magnetic dipoles: 1 s on 4 vCPUs (AMD EPYC).", "Together these used 12 vCPU-minutes."]}}